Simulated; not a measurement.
{"formula": "HgN2F2", "space_group": "C2/m", "property": "relaxed structure and formation energy", "method": {"name": "r²SCAN+rVV10", "program": "our DFT code", "known_error": "On layered crystals in our tests, it missed measured formation enthalpies by 0.08 eV per atom and volumes by 1.9% on average; but in 131 F-rich crystals, r²SCAN+rVV10, mostly without a U, made every volume smaller than the measured one, by 6% on average. Its competing phases and elements may have used any of our builds. Put on one zero, their energies agreed within 0.13 meV per atom in nine of ten, but about one magnetic run in fifty ended in another state."}, "notes": ["A learned potential took the relaxation's first steps, and DFT finished it. No distortion of lower symmetry was looked for, except any that an order of spins or orbitals brings, so the crystal may be unstable against one.", "The values with spin–orbit coupling rest on a further run, with no atom moved. All the others leave it out. In our tests on six compounds, our DFT code and VASP differed by 0.01 eV per atom on average in the coupling's effect on the formation energy.", "The hull is built from a list of measured and predicted phases of these elements, in the same method. Most of those were relaxed by a learned potential and then loosely by DFT, which in a few left the potential's cell as it was.", "The formation energy is relative to solid Hg, N₂ molecules and F₂ molecules.", "Our list of phases has no other structure of this formula, so none was compared.", "The gap in r²SCAN+rVV10 is typically 20 to 30% too narrow, by our tests.", "With spin–orbit coupling a gap in r²SCAN+rVV10 is usually too narrow, so it needn't be nearer the real one than the gap without."], "structure": {"cell": {"a": 6.349, "b": 3.65, "c": 7.223, "beta": 96.71}, "sites": [["Hg", "2a", 0, 0, 0], ["N", "4i", 0.0295, 0, 0.4319], ["F", "4i", 0.3169, 0, 0.8671]], "relaxed_in": "r²SCAN+rVV10", "before_relaxation": {"source": "a calculated one from the Alexandria database", "space_group": "C2/m", "cell": {"a": 6.518, "b": 3.691, "c": 8.062, "beta": 97.63}, "sites": [["Hg", "2a", 0, 0, 0], ["N", "4i", 0.0259, 0, 0.4369], ["F", "4i", 0.3179, 0, 0.8776]]}}, "values": {"formation_energy_eV_per_atom": -0.943, "energy_above_hull_meV_per_atom": 73, "cohesive_energy_eV_per_atom": 3.36, "band_gap_eV": 2.51, "gap_is_direct": true, "least_direct_gap_eV": 2.51, "density_g_per_cm3": 5.33, "volume_Å3_per_atom": 16.62, "magnetic_order": "none", "formation_energy_with_spin_orbit_eV_per_atom": -0.929, "band_gap_with_spin_orbit_eV": 2.26, "least_direct_gap_with_spin_orbit_eV": 2.26, "dimensions_of_bonding": 2, "is_polar": false, "nearest_neighbours_Å": {"N–N": 1.09, "Hg–F": 2.31}, "neighbours": {"Hg": "6 F (4 at 2.31 and 2 at 2.33 Å)", "N": "1 N at 1.09 Å", "F": "3 Hg (2 at 2.31 and 1 at 2.33 Å)"}, "shortest_distances_of_other_pairs_Å": {"Hg–Hg": 3.65}, "lowest_mixture_of_other_formulas": [{"formula": "HgF2", "space_group": "Pnma", "share_of_atoms": 0.6, "formation_energy_eV_per_atom": -1.662, "structure_is_from": "the Materials Project"}, {"formula": "N2", "space_group": "P4_2/mnm", "share_of_atoms": 0.4, "formation_energy_eV_per_atom": -0.047, "structure_is_from": "the Materials Project"}], "energy_above_that_mixture_meV_per_atom": 73}, "notes_on_the_results": {"notes": ["Through its 6 F, Hg shares edges with 6 Hg. That count leaves out N.", "The strongest bonds, judged by their lengths, form layers and separate N₂ groups, and the shortest contact between those is N–F at 2.90 Å.", "The HgF₂ in the mixture lies 8 meV per atom below a measured form, which is in space group Fm-3m (COD 1010580).", "No moments survive from a start with parallel spins.", "The band gap is direct, at the zone-boundary point k = (0, 0, 0.5). Here k is in the reciprocal axes of the conventional cell."]}, "run_times": {"relaxation_and_ground_state": ["The learned potential PET-MAD, first guess at the structure, which DFT may not use (5 atoms): 11 s on 4 vCPUs (Intel Xeon).", "Our DFT code, r²SCAN+rVV10 single point, 2 runs (5 atoms): 7 s (108 k-points, spin-polarised) and 7 s (72 k-points) on 4 vCPUs (Intel Xeon).", "Our DFT code, r²SCAN+rVV10 relaxation, 2 runs (5 atoms): 7 s (120 k-points, 2 steps) and 13 s (108 k-points, 9 steps) on 4 vCPUs (Intel Xeon).", "Our DFT code, r²SCAN+rVV10 relaxation (5 atoms, 500 k-points, 2 steps): 7 s on 16 vCPUs (Intel Xeon).", "Our DFT code, r²SCAN+rVV10 single point with band energies, 3 runs (5 atoms, 120 k-points): from 8 s (bands at 18 k-points) to 15 s (bands at 202 k-points) on 4 vCPUs (Intel Xeon), summing to 32 s.", "Our DFT code, r²SCAN+rVV10+SOC single point with band energies (5 atoms, 72 k-points, bands at 10 k-points): 11 s on 4 vCPUs (Intel Xeon).", "Our DFT code, r²SCAN+rVV10+SOC single point with band energies (5 atoms, 72 k-points, with a search for the band edges over many further k-points): 6 s on 16 vCPUs (Intel Xeon).", "Together these used 9.3 vCPU-minutes."]}}